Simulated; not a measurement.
{"formula": "Na3Ca3AlP4", "space_group": "P6_3mc", "property": "Bader charges", "method": {"name": "r²SCAN, with Bader's analysis of the density", "program": "our DFT code", "known_error": "In our tests on over 100 crystals, our DFT code's and VASP's mean charges of an element differed by 0.01 e in the median, and by about 0.3 e at most, in perchlorates, where our DFT code's match a calculation with all the electrons."}, "notes": ["A Bader charge is not an oxidation state: in a salt it's usually smaller, and in an alloy it also counts how the atoms share the space.", "Our own script averages the atoms' charges, and gives any maximum of the density on a bond between two like atoms of a non-metal or metalloid to those atoms.", "The remaining notes are on the crystal's structure and ground state.", "The gap in r²SCAN is typically 20 to 30% too narrow, by our tests."], "values": {"mean_charges_e": {"Na": 0.81, "Ca": 1.42, "Al": 2.12, "P": -2.21}, "mean_basin_volumes_Å3": {"Na": 10.7, "Ca": 14.6, "Al": 6.0, "P": 43.1}}, "structure": {"cell": {"a": 9.158, "c": 7.025}, "sites": [["Na", "6c", 0.1357, 0.8643, 0], ["Ca", "6c", 0.474, 0.526, 0.3301], ["Al", "2b", "1/3", "2/3", 0.7096], ["P", "2b", "1/3", "2/3", 0.0546], ["P", "6c", 0.1919, 0.8081, 0.603]], "relaxed_in": "r²SCAN", "starting_structure": "a measured one from the Crystallography Open Database"}, "ground_state": {"method": "r²SCAN", "program": "our DFT code", "energy_above_hull_meV_per_atom": 0, "magnetic_order": "none"}, "run_times": {"this_property": ["Our DFT code, r²SCAN single point with Bader charges (22 atoms, 96 k-points): 35 s on 4 vCPUs (AMD EPYC)."]}}